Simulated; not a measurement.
{"formula": "Ni6Sb", "space_group": "R-3m", "property": "relaxed structure and formation energy", "method": {"name": "r²SCAN", "program": "dft", "known_error": "On alloys and other crystals with few anions or none in our tests, it missed measured formation enthalpies by 0.05 eV per atom and volumes by 1.5% on average. Its competing phases and elements may have used any of our builds. Put on one zero, their energies agreed within 0.13 meV per atom in nine of ten, but about one magnetic run in fifty ended in another state."}, "notes": ["A learned potential took the relaxation's first steps, and DFT finished it. No distortion of lower symmetry was looked for, except any that an order of spins or orbitals brings, so the crystal may be unstable against one.", "The values with spin–orbit coupling rest on a further run, with no atom moved. All the others leave it out.", "The hull is built from a list of measured and predicted phases of these elements, in the same method. Most of those were relaxed by a learned potential and then loosely by DFT, which in a few left the potential's cell as it was.", "In our tests the cohesive energies of 22 transition metals missed by 0.4 eV per atom on average, and a compound carries its elements' errors in proportion.", "The states at the Fermi level are averaged over about 0.1 eV.", "A label such as Ni1 counts that element's sites, in the structure's order.", "The formation energy is relative to ferromagnetic fcc Ni and rhombohedral Sb.", "Our list of phases has no other structure of this formula, so none was compared."], "caution": "Some of these results are doubtful; see the notes after them.", "structure": {"cell": {"a": 4.033, "c": 17.427}, "sites": [["Ni", "6c", 0, 0, 0.1449], ["Ni", "6c", 0, 0, 0.2826], ["Ni", "6c", 0, 0, 0.4338], ["Sb", "3a", 0, 0, 0]], "relaxed_in": "r²SCAN", "before_relaxation": {"source": "a calculated one from the Alexandria database", "space_group": "R-3m", "cell": {"a": 4.081, "c": 17.626}, "sites": [["Ni", "6c", 0, 0, 0.1449], ["Ni", "6c", 0, 0, 0.283], ["Ni", "6c", 0, 0, 0.4337], ["Sb", "3a", 0, 0, 0]]}}, "values": {"formation_energy_eV_per_atom": 0.042, "energy_above_hull_meV_per_atom": 115, "cohesive_energy_eV_per_atom": 4.31, "band_gap_eV": 0.0, "states_at_fermi_level_per_eV_per_atom": 0.83, "unenhanced_sommerfeld_coefficient_mJ_per_K2_per_mol_of_atoms": 1.95, "density_g_per_cm3": 9.62, "volume_Å3_per_atom": 11.69, "magnetic_order": "none", "kind_of_order_is_decided_in_this_method": false, "list_of_orders": [{"order": "spins opposed in all of the Ni3–Ni3 pairs at 4.20 Å (0.3 μB on Ni)", "energy_meV_per_magnetic_atom": -0.1}, {"order": "no moments", "energy_meV_per_magnetic_atom": 0}], "formation_energy_with_spin_orbit_eV_per_atom": 0.043, "band_gap_with_spin_orbit_eV": 0.0, "states_at_fermi_level_with_spin_orbit_per_eV_per_atom": 0.84, "dimensions_of_bonding": 3, "is_polar": false, "nearest_neighbours_Å": {"Ni–Ni": 2.31, "Ni–Sb": 2.49}, "neighbours": {"Ni1": "13 Ni (7 at 2.40 to 2.45 and 6 at 2.79 to 2.85 Å) and 1 Sb at 2.52 Å", "Ni2": "11 Ni at 2.40 to 2.92 Å and 3 Sb at 2.49 Å", "Ni3": "11 Ni at 2.31 to 2.79 Å and 3 Sb at 2.91 Å", "Sb": "14 Ni (6 at 2.49, 2 at 2.52 and 6 at 2.91 Å)"}, "lowest_mixture_of_other_formulas": [{"formula": "Ni", "share_of_atoms": 0.714}, {"formula": "NiSb", "space_group": "P6_3/mmc", "share_of_atoms": 0.286, "formation_energy_eV_per_atom": -0.255, "structure_is_from": "the Materials Project"}], "energy_above_that_mixture_meV_per_atom": 115}, "notes_on_the_results": {"notes": ["The magnetic order is undecided, since the lowest states are too close to rank with confidence. One of them has a net moment of 0.8 μB per formula unit, and the values are for another.", "No state is clearly lower than this one, of those found from 20 collinear starts. The list's distances and energies, per magnetic atom, are from rougher runs with fewer k-points, on the structure relaxed from parallel spins. With the full k-points, and relaxed only where that promised a gain, this state lies within 0.1 meV per magnetic atom of parallel spins. The atoms that count as magnetic here are 2/3 of the Ni."]}, "run_times": {"relaxation_and_ground_state": ["The learned potential PET-OMat, first guess at the structure, which DFT may not use (7 atoms): 8 s on 4 vCPUs (AMD EPYC).", "r²SCAN single point, 17 runs (7 atoms): from 8 s (700 k-points, light settings) to 56 s (675 k-points, spin-polarised, light settings) on 4 vCPUs (AMD EPYC), summing to 6.4 min.", "r²SCAN single point, 13 runs (14 atoms, spin-polarised): from 12 s to 32 s (both of those: 392 k-points, light settings) on 16 vCPUs (AMD EPYC), summing to 4.1 min.", "r²SCAN relaxation, 2 runs (7 atoms, 500 k-points, spin-polarised): 14 s (7 steps) and 20 s (8 steps) on 16 vCPUs (AMD EPYC).", "r²SCAN single point with band energies (7 atoms, 675 k-points, bands at 264 k-points): 20 s on 4 vCPUs (AMD EPYC).", "r²SCAN single point with density of states (7 atoms, 196 k-points, 1,568-point k-mesh for the density of states): 13 s on 4 vCPUs (AMD EPYC).", "r²SCAN+SOC single point with density of states (7 atoms, 196 k-points, 1,568-point k-mesh for the density of states): 20 s on 16 vCPUs (AMD EPYC).", "Together these used 1.8 vCPU-hours."]}}